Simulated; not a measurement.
{"formula": "CuGeSiP3", "space_group": "Cm", "property": "electronic permittivity and Born charges", "method": {"name": "HSE06 perturbation theory, with the ions held, on the structure from r²SCAN", "program": "dft", "known_error": "In our tests of HSE06 on 19 crystals without moments, the electronic permittivity was typically 2% from the measured one, and at worst 35% too low."}, "notes": ["HSE06, or a U, can also open a gap in a crystal that is really a metal, and an insulator's response then doesn't apply to it.", "The structure's stability wasn't tested in HSE06."], "caution": "Some of these results are doubtful; see the notes after them.", "values": {"electronic_permittivity": null, "refractive_index": null, "principal_refractive_indices": null, "birefringence": null, "reflectance_below_the_gap": null, "electronic_polarisability_Å3_per_formula_unit": null, "electronic_permittivity_tensor": null, "born_charges_e": null}, "structure": {"cell": {"a": 12.36, "b": 3.73, "c": 5.319, "beta": 115.37}, "sites": [["Cu", "2a", 0, 0, 0], ["Ge", "2a", 0.3354, 0, 0.3246], ["Si", "2a", 0.6616, 0, 0.6485], ["P", "2a", 0.1611, 0, 0.9029], ["P", "2a", 0.5031, 0, 0.2412], ["P", "2a", 0.8335, 0, 0.5943]], "relaxed_in": "r²SCAN", "starting_structure": "a calculated one from the Open Quantum Materials Database"}, "ground_state": {"method": "r²SCAN", "program": "dft", "energy_above_hull_meV_per_atom": 7, "magnetic_order": "none"}, "notes_on_the_results": {"notes": ["The numbers that follow are only as calculated, and are too unsure to count as results. The response to a field didn't converge with the k-points of our usual mesh, and no finer one was run.", "Electronic permittivity ε∞, with the ions held: 10.46 along b, and from 10.89 to 11.10 in the plane of a and c, with a mean of 10.82. Well below the gap and above the vibrations, the mean gives a refractive index of 3.289, and the birefringence is 0.098.", "Born charges in e, as means over directions: Cu 0.00 (principal values −0.31, 0.00 and +0.31), Ge +2.18, Si +2.12 (principal values +1.92, +2.16 and +2.28), P1 −1.47 (principal values −1.98, −1.68 and −0.76), P2 −1.39 (principal values −2.02, −1.24 and −0.92), P3 −1.43 (principal values −1.93, −1.78 and −0.59).", "The crystal has no gap in r²SCAN, and a separate run found one of 0.38 eV in HSE06.", "Where the gap without exact exchange is narrow or closed, as it is here, HSE06's electronic permittivity can be far off.", "The remaining notes are on the crystal's structure and ground state.", "The ground state's bands, in r²SCAN, touch or overlap only slightly, and that functional can close a real gap."]}, "run_times": {"this_property": ["HSE06 single point (6 atoms, 64 k-points): 11 s on 16 vCPUs (AMD EPYC).", "HSE06 DFPT permittivity and Born charges with their ground state (6 atoms, 64 k-points): 6.2 min on 16 vCPUs (AMD EPYC).", "Together these used 1.7 vCPU-hours."]}}